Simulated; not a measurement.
{"formula": "Os3AlSi2", "space_group": "P4/mmm", "property": "Bader charges", "method": {"name": "r²SCAN, with Bader's analysis of the density", "program": "our DFT code", "known_error": "In our tests on over 100 crystals, our DFT code's and VASP's mean charges of an element differed by 0.01 e in the median, and by about 0.3 e at most, in perchlorates, where our DFT code's match a calculation with all the electrons."}, "notes": ["Sites are numbered by element in the order of the structure's list, and are given only where an element's atoms differ by 0.05 e or more.", "A Bader charge is not an oxidation state: in a salt it's usually smaller, and in an alloy it also counts how the atoms share the space.", "Our own script averages the atoms' charges, and gives any maximum of the density on a bond between two like atoms of a non-metal or metalloid to those atoms.", "Electrons between the atoms, as in an electride, count as an atom's unless the density has a maximum there.", "The values leave out spin–orbit coupling."], "structure": {"cell": {"a": 2.947, "c": 8.9}, "sites": [["Os", "1a", 0, 0, 0], ["Os", "2g", 0, 0, 0.3237], ["Al", "1d", 0.5, 0.5, 0.5], ["Si", "2h", 0.5, 0.5, 0.1696]], "relaxed_in": "r²SCAN", "starting_structure": "a calculated one from the Alexandria database"}, "values": {"mean_charges_e": {"Os": -1.53, "Al": 2.26, "Si": 1.17}, "charges_of_unlike_sites_e": {"Os1": -0.96, "Os2": -1.82}, "mean_basin_volumes_Å3": {"Os": 18.9, "Al": 4.1, "Si": 8.3}}, "ground_state": {"method": "r²SCAN", "program": "our DFT code", "energy_above_hull_meV_per_atom": 0, "magnetic_order": "none"}, "run_times": {"this_property": ["Our DFT code, r²SCAN single point with Bader charges (6 atoms, 1,152 k-points): 24 s on 4 vCPUs (Intel Xeon)."]}}